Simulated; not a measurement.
{"formula": "SrMg3(CO3)4", "space_group": "R32", "property": "electric field gradients and quadrupole couplings", "method": {"name": "r²SCAN", "program": "dft", "known_error": "In our tests on 74 crystals, 83 quadrupole couplings of various elements lay typically 10% from the measured ones, and within 25% four times in five, though small ones can be far off."}, "notes": ["The gradients are for atoms at rest. Vzz is the tensor's principal value of largest size. A coupling is the size of eQVzz/h, for the isotope's tabulated quadrupole moment Q (Stone, IAEA, INDC(NDS)-0833, 2021). A site's number counts its element's sites in the structure's order.", "The remaining notes are on the crystal's structure and ground state.", "The gap in r²SCAN is typically 20 to 30% too narrow, by our tests."], "caution": "Some of these results are doubtful; see the notes after them.", "values": {"sites": {"Sr": {"Vzz_1e21_V_per_m2": -5.05, "asymmetry": 0.0, "isotope": "87Sr", "quadrupole_coupling_size_MHz": 37.2, "highest_NQR_line_MHz": 6.2}, "Mg": {"Vzz_1e21_V_per_m2": 0.41, "asymmetry": 0.18, "Vzz_axis": "at 74° to its shortest bond (to O)", "isotope": "25Mg", "quadrupole_coupling_size_MHz": 1.98, "highest_NQR_line_MHz": 0.591}, "C1": {"Vzz_1e21_V_per_m2": 3.2, "asymmetry": 0.0}, "C2": {"Vzz_1e21_V_per_m2": 3.08, "asymmetry": 0.11}, "O1": {"Vzz_1e21_V_per_m2": 12.6, "asymmetry": 0.83, "isotope": "17O", "quadrupole_coupling_size_MHz": 7.79, "highest_NQR_line_MHz": 2.12}, "O2": {"Vzz_1e21_V_per_m2": -13.2, "asymmetry": 0.99, "isotope": "17O", "quadrupole_coupling_size_MHz": 8.16, "highest_NQR_line_MHz": 2.16}, "O3": {"Vzz_1e21_V_per_m2": 12.5, "asymmetry": 0.99, "isotope": "17O", "quadrupole_coupling_size_MHz": 7.74, "highest_NQR_line_MHz": 2.05}}}, "structure": {"cell": {"a": 9.576, "c": 7.902}, "sites": [["Sr", "3a", 0, 0, 0], ["Mg", "9d", 0.5466, 0, 0], ["C", "3b", 0, 0, 0.5], ["C", "9e", 0.4517, 0, 0.5], ["O", "9e", 0.5874, 0, 0.5], ["O", "9e", 0.8654, 0, 0.5], ["O", "18f", 0.0124, 0.2131, 0.1899]], "relaxed_in": "r²SCAN", "starting_structure": "a calculated one from the Alexandria database"}, "ground_state": {"method": "r²SCAN", "program": "dft", "energy_above_hull_meV_per_atom": 13, "magnetic_order": "none"}, "notes_on_the_results": {"notes": ["Where the asymmetry is near 1, Vzz's sign and axis say little."]}, "run_times": {"this_property": ["r²SCAN single point with electric field gradients (20 atoms, 176 k-points): 14 s on 4 vCPUs (AMD EPYC)."]}}